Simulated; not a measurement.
{"formula": "V12O29", "space_group": "C2/m", "property": "magnetic ground state among collinear orders", "method": {"name": "r²SCAN", "program": "dft", "known_error": "On oxides and halides that come out as metals without a U in our tests, it told rightly whether a magnet has a net moment or is an antiferromagnet in 25 of 44, and gave moments to 32 of 38 that have no magnetic order. Its competing phases and elements may have used any of our builds. Put on one zero, their energies agreed within 0.13 meV per atom in nine of ten, but about one magnetic run in fifty ended in another state."}, "notes": ["The moments are spins alone, and a site's is that within a sphere whose radius is about 0.4 of its atom's shortest bond.", "A label such as V1 counts that element's sites, in the structure's order.", "The polarisation is averaged over about 0.1 eV.", "In our tests r²SCAN made most magnetic metals' net moments too large, a few by over half. A weak moment can be several times too large, and even a large one may not be real.", "Without a U, r²SCAN can turn an insulating oxide or halide with moments into a metal."], "caution": "Some of these results are doubtful; see the notes after them.", "structure": {"cell": {"a": 28.032, "b": 3.585, "c": 10.127, "beta": 102}, "sites": [["V", "4i", 0.0616, 0, 0.0893], ["V", "4i", 0.15, 0, 0.3463], ["V", "4i", 0.1787, 0, 0.0305], ["V", "4i", 0.3047, 0, 0.2117], ["V", "4i", 0.3923, 0, 0.4646], ["V", "4i", 0.4159, 0, 0.1425], ["O", "2a", 0, 0, 0], ["O", "4i", 0.0583, 0, 0.2431], ["O", "4i", 0.0986, 0, 0.9033], ["O", "4i", 0.1252, 0, 0.519], ["O", "4i", 0.1403, 0, 0.1621], ["O", "4i", 0.1928, 0, 0.8441], ["O", "4i", 0.2065, 0, 0.391], ["O", "4i", 0.2345, 0, 0.1209], ["O", "4i", 0.2987, 0, 0.3625], ["O", "4i", 0.3324, 0, 0.01], ["O", "4i", 0.3686, 0, 0.6346], ["O", "4i", 0.3775, 0, 0.2751], ["O", "4i", 0.4286, 0, 0.9566], ["O", "4i", 0.4488, 0, 0.5004], ["O", "4i", 0.4687, 0, 0.2295]], "relaxed_in": "r²SCAN", "starting_structure": "a calculated one from the Materials Project"}, "values": {"magnetic_order": "ferromagnetic", "kind_of_order_is_decided_in_this_method": false, "net_moment_μB_per_formula_unit": 2.0, "magnetisation_T": 0.047, "site_moments_μB": {"V1": 0.09, "V2": 0.07, "V3": 0.31, "V4": 0.31, "V6": 0.05, "O6": -0.04, "O8": -0.05, "O9": -0.06}, "spin_polarisation_at_fermi_level_percent": 93, "whole_band_gap_of_the_insulating_spin_eV": 2.01, "list_of_orders": [{"order": "parallel spins", "energy_meV_per_magnetic_atom": 0}, {"order": "spins opposed in none of the V3–V4 pairs at 3.15 Å, none at 3.63 Å and all of the V3–V3 pairs at 9.91 Å", "energy_meV_per_magnetic_atom": 1.5}, {"order": "spins opposed in none of the V3–V4 pairs at 3.15 Å, all at 3.63 Å and all of the V3–V3 pairs at 9.91 Å", "energy_meV_per_magnetic_atom": 3.5}]}, "ground_state": {"method": "r²SCAN", "program": "dft", "energy_above_hull_meV_per_atom": 28}, "notes_on_the_results": {"notes": ["By their coarse meshes of k-points, the list's energies can be several meV off.", "The magnetic order is undecided, since the lowest states are too close to rank with confidence. One of them has opposed spins and no net moment, and the values are for another. The pairs that O bridges at over 140° are V–O–V at 3.59 Å (144 to 151°) and 3.63 Å (174°).", "This is the lowest state found from 14 collinear starts. The list's distances and energies, per magnetic atom, are from rougher runs with fewer k-points, on the structure relaxed from parallel spins. With the full k-points, and relaxed only where that promised a gain, the best other state lies 1.3 meV per magnetic atom higher. The list leaves out further states, from +3.8 up. The atoms that count as magnetic here are 1/3 of the V.", "The ground state's Fermi level lies about 0.6 eV above a gap of about 1.2 eV, with 2 electrons between them for every 41 atoms. It is a half-metal, with its gap in the minority spin. The polarisation's average reaches an edge of that gap, so the polarisation isn't a half-metal's 100% in the other spin, and the crystal may only be near one."]}}